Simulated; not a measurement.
{"material": "Pm-3m YPt₃(111) on R-3m PtCoO₂(0001)", "family": "joints between two conductors", "design": {"substrate": "PtCoO2", "film": "YPt3", "fit": 1}, "method": "One abrupt interface between two stoichiometric slabs in vacuum, at 0 K, with the film strained to the substrate. Indices are on the axes of each space group's standard setting. Each crystal was relaxed beforehand in r²SCAN+rVV10 in VASP. The learned potential PET-MAD ranked its faces and endings, and with D3 chose the arrangement, and but for magnetic metals and some other magnets set the film's thinning and inner displacements and each slab's far face, which DFT holds as they are. r²SCAN+rVV10 in our DFT code (PAW, 480 eV, dipole correction) relaxed up to 6 Å on each side of the interface, and the same atoms of each slab alone, for up to three pairs of endings. The values are those of the pair with the highest work of separation less the cost of its two cuts, which is the potential's less what the bare slabs gain in DFT.", "check_against_measurements": {"summary": "The works were compared with published values for 30 pairs. The 6 pairs of solid elements, whose values rest on estimated surface energies, were 0.27 J/m² off (root mean square), but the 24 of a metal on a carbide, nitride or boride, mostly measured as liquid drops and then raised by 28% (the median by which the solid metals' calculated surface energies exceed their liquids' measured surface tensions), were 1.3 J/m² too high on average, and their differences hardly beat predicting none (1.15 against 1.26 J/m²). The work functions of 41 faces, nearly all of elements, were 0.31 eV off, and 0.11 eV too low on average. Works between other compounds, and the distance, are unchecked. About a fifth of the library was added after this comparison: most of its magnets, ordered alloys and semimetals, every crystal of over 24 atoms, and those with Pr, Nd or a noble gas.", "properties": {"work of separation": {"bar": "missed, with an error in a change of 1.18 J/m², against a bar of 0.45 and 1.44 for predicting no change", "least_change_taken_as_resolved": "1.45 J/m²"}, "contact potential": {"bar": "missed, with an error in a change of 0.41 eV, against a bar of 0.30 and 0.82 for predicting no change", "least_change_taken_as_resolved": "0.45 eV"}}}, "warnings": ["Nothing tests how far the two crystals would react in time, or whether this interface could be grown. Other faces, endings or oxygen contents can give very different values."], "substrate": {"formula": "PtCoO2", "space_group": "R-3m", "lattice_lengths_A": [2.815, 2.815, 17.819], "face": "(0001)", "cells_in_the_ending": 1, "outer_planes_before_relaxing": "Pt, O at 2.0 Å, Co at 3.0 Å", "on_the_relaxed_bare_face": "each element's outermost atom lies at a depth of 0.0 Å for Pt, 2.0 Å for O and 3.0 Å for Co", "bare_work_function_eV": 5.27}, "film": {"formula": "YPt3", "space_group": "Pm-3m", "lattice_lengths_A": [4.088, 4.088, 4.088], "face": "(111)", "cells_in_the_ending": 1, "outer_planes_before_relaxing": "YPt₃, YPt₃ at 2.4 Å", "on_the_relaxed_bare_face": "each element's outermost atom lies at a depth of 0.0 Å for Y and 0.3 Å for Pt", "note": "The lattice lengths are the unstrained crystal's, and the bare levels the strained film's.", "bare_work_function_eV": 4.3}, "fit": "1 cell of YPt₃(111) on 4 of PtCoO₂(0001), with [01-1] along [1-210], in 27.5 Å² and 52 atoms; the film is strained by −2.6% and −2.6% in the plane and +2.2% along its normal", "values": {"work_of_separation_J_per_m2": 5.08, "shortest_distance_across_A": 2.78, "contact_potential_eV": -0.97}, "standard_errors": {}, "definitions": {"work_of_separation_J_per_m2": "The energy to part the interface into two relaxed slabs, with the film still strained.", "shortest_distance_across_A": "The shortest distance between an atom of the substrate and one of the film.", "contact_potential_eV": "The film's work function less the substrate's, on the bare faces that join."}, "search": ["the learned potential PET-MAD, with D3's dispersion, relaxed 32 placings of 2 pairs of endings, and has a work of separation of 4.92 J/m² for this one", "PtCoO₂ ends, before relaxing and in one cell of its face, in Pt, O at 2.0 Å, Co at 3.0 Å", "YPt₃ ends, before relaxing and in one cell of its face, in YPt₃, YPt₃ at 2.4 Å"], "other_endings": [], "bonding": "shortest distance across 2.78 Å (Pt–Pt, the film's atom first); contacts within 1.17 times their covalent radii and 0.7 Å of both atoms' shortest: Pt–Pt 32.8 per nm² at 2.78–2.85 Å, Y–Pt 10.9 per nm² at 2.88–2.89 Å", "structure": {"cell_A": [[5.631, 0.0, 0.0], [-2.815, 4.876, 0.0], [0.0, 0.0, 35.84]], "symbols": "O Co O Pt O Co O Pt O Co O Pt O Co O Pt O Co O Pt O Co O Pt O Co O Pt O Co O Pt Y Pt Pt Pt Y Pt Pt Pt Y Pt Pt Pt Y Pt Pt Pt Y Pt Pt Pt", "substrate_atoms": 32, "positions_from_the_learned_potential_A": [[1.41, 0.81, 6.9], [0.0, 1.62, 7.77], [-1.41, 2.44, 8.77], [4.22, 2.44, 10.74], [-1.41, 2.44, 12.74], [1.41, 0.82, 13.7], [-0.01, 1.62, 14.65], [0.04, 1.66, 16.75], [0.0, 3.25, 6.9], [-1.41, 4.06, 7.77], [-2.81, 4.87, 8.77], [2.82, 4.88, 10.74], [0.0, 0.0, 12.74], [-0.0, 3.25, 13.7], [-1.41, 4.07, 14.65], [-1.41, 4.07, 16.71], [4.23, 0.81, 6.9], [2.82, 1.62, 7.77], [1.41, 2.44, 8.77], [1.41, 2.44, 10.74], [1.41, 2.44, 12.74], [4.22, 0.82, 13.7], [2.83, 1.62, 14.65], [2.77, 1.65, 16.75], [2.82, 3.25, 6.9], [1.41, 4.06, 7.77], [0.0, 4.87, 8.77], [-0.0, 4.88, 10.74], [2.82, 0.0, 12.74], [2.81, 3.25, 13.7], [1.41, 4.08, 14.65], [1.4, 4.01, 16.75], [1.4, 2.43, 28.94], [4.22, 2.42, 28.59], [0.01, 4.88, 28.59], [5.62, 0.0, 28.59], [4.22, 0.81, 26.23], [1.4, 0.83, 26.25], [2.8, 3.24, 26.25], [0.01, 3.24, 26.25], [-1.41, 4.06, 23.85], [1.41, 4.06, 23.85], [-0.0, 1.62, 23.85], [2.82, 1.62, 23.85], [1.41, 2.43, 21.44], [4.22, 2.44, 21.46], [-0.0, 4.87, 21.46], [2.82, 4.87, 21.46], [4.22, 0.81, 19.09], [1.41, 0.79, 19.03], [2.83, 3.26, 19.03], [-0.02, 3.26, 19.03]], "relaxed_positions_A": [[1.41, 0.81, 6.9], [0.0, 1.62, 7.77], [-1.41, 2.44, 8.77], [4.22, 2.44, 10.74], [-1.41, 2.44, 12.74], [1.41, 0.81, 13.71], [-0.01, 1.62, 14.67], [0.04, 1.65, 16.77], [0.0, 3.25, 6.9], [-1.41, 4.06, 7.77], [-2.81, 4.87, 8.77], [2.82, 4.88, 10.74], [0.0, -0.0, 12.74], [-0.0, 3.25, 13.71], [-1.41, 4.06, 14.68], [-1.42, 4.07, 16.71], [4.23, 0.81, 6.9], [2.82, 1.62, 7.77], [1.41, 2.44, 8.77], [1.41, 2.44, 10.74], [1.41, 2.44, 12.74], [4.22, 0.81, 13.71], [2.83, 1.62, 14.67], [2.78, 1.65, 16.77], [2.82, 3.25, 6.9], [1.41, 4.06, 7.77], [0.0, 4.87, 8.77], [-0.0, 4.88, 10.74], [2.81, -0.0, 12.74], [2.81, 3.25, 13.71], [1.41, 4.08, 14.67], [1.41, 4.01, 16.77], [1.41, 2.43, 28.95], [4.22, 2.42, 28.6], [0.01, 4.88, 28.6], [5.62, 0.0, 28.6], [4.23, 0.81, 26.23], [1.41, 0.83, 26.26], [2.8, 3.24, 26.26], [0.02, 3.24, 26.26], [-1.4, 4.06, 23.86], [1.41, 4.06, 23.86], [0.01, 1.62, 23.86], [2.82, 1.62, 23.86], [1.41, 2.43, 21.45], [4.23, 2.44, 21.47], [0.0, 4.87, 21.47], [2.82, 4.87, 21.47], [4.23, 0.81, 19.12], [1.41, 0.8, 19.05], [2.83, 3.25, 19.05], [-0.0, 3.25, 19.05]], "largest_force_eV_per_A": 0.02}, "run_times": ["structure search with the learned potential PET-MAD and D3 (52 atoms): 129 s on 16 vCPUs (AMD EPYC).", "r²SCAN+rVV10 relaxation of a slab in our DFT code, 3 runs (20 to 52 atoms): 24 to 177 s each on 16 vCPUs (AMD EPYC).", "r²SCAN+rVV10 single point of a slab in our DFT code, 3 runs (20 to 52 atoms): 28 to 170 s each on 16 vCPUs (AMD EPYC)."]}